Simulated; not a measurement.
{"formula": "Ni2Mn3Sb(PO4)6", "space_group": "P1", "property": "electric field gradients and quadrupole couplings", "method": {"name": "r²SCAN+U (U = 2.4 eV on Ni and 1.7 eV on Mn)", "program": "our DFT code", "known_error": "In our tests on 74 crystals, none a known magnet or with a U, 83 quadrupole couplings lay typically 10% from the measured ones, but small ones can be far off, and in four salts with nearly degenerate d orbitals Fe's Mössbauer splittings were mostly 1.6 to 3 times too large."}, "notes": ["The gradients are for atoms at rest. Vzz is the tensor's principal value of largest size. A coupling is the size of eQVzz/h, for the isotope's tabulated quadrupole moment Q (Stone, IAEA, INDC(NDS)-0833, 2021). A site's number counts its element's sites in the structure's order.", "Spin–orbit coupling is left out, which can move the gradients at and beside Sb. In our tests it moved some heavy elements' by next to nothing, and Bi's in Bi₂Se₃ by over half.", "The gradients are those of the magnetic state, whose order, uneven filling of the orbitals or slight distortion can give a site a gradient or an asymmetry that the structure's symmetry forbids. Where it makes a site's atoms differ, the largest is given. An NQR line leaves out the hyperfine field of that order, which would split it.", "The remaining notes are on the crystal's structure and ground state.", "In our tests on oxides, the gap in r²SCAN with a U missed measured ones by 0.5 eV on average, and was about as often too wide as too narrow.", "r²SCAN+U can choose the wrong magnetic order, or give one to a crystal that really has none.", "With a U, an order of the d orbitals can distort a crystal far more than it really does."], "caution": "Some of these results are doubtful; see the notes after them.", "structure": {"cell": {"a": 8.34, "b": 8.443, "c": 8.522, "alpha": 60.37, "beta": 89.67, "gamma": 60.93}, "sites": [["Ni", "1a", 0, 0, 0], ["Ni", "1a", 0.4971, 0.0199, 0.4849], ["Mn", "1a", 0.3591, 0.7325, 0.6312], ["Mn", "1a", 0.6394, 0.3058, 0.3433], ["Mn", "1a", 0.8469, 0.7385, 0.1235], ["Sb", "1a", 0.1399, 0.3042, 0.8425], ["P", "1a", 0.0354, 0.2365, 0.2355], ["P", "1a", 0.2568, 0.5213, 0.441], ["P", "1a", 0.4469, 0.8169, 0.9333], ["P", "1a", 0.5499, 0.2183, 0.0387], ["P", "1a", 0.7443, 0.5294, 0.5218], ["P", "1a", 0.9534, 0.8161, 0.735], ["O", "1a", 0.0048, 0.5817, 0.8111], ["O", "1a", 0.048, 0.1972, 0.068], ["O", "1a", 0.1008, 0.7009, 0.2501], ["O", "1a", 0.1091, 0.8426, 0.6608], ["O", "1a", 0.1873, 0.396, 0.599], ["O", "1a", 0.2353, 0.075, 0.3788], ["O", "1a", 0.2385, 0.0015, 0.9167], ["O", "1a", 0.3282, 0.6223, 0.4996], ["O", "1a", 0.3842, 0.1916, 0.0014], ["O", "1a", 0.4171, 0.3329, 0.4301], ["O", "1a", 0.4241, 0.8599, 0.7323], ["O", "1a", 0.4752, 0.6072, 0.0879], ["O", "1a", 0.5171, 0.43, 0.8844], ["O", "1a", 0.5602, 0.1801, 0.2363], ["O", "1a", 0.5838, 0.7085, 0.5419], ["O", "1a", 0.5916, 0.8643, 0.9599], ["O", "1a", 0.6881, 0.4015, 0.4883], ["O", "1a", 0.7454, 0.0328, 0.055], ["O", "1a", 0.7554, 0.9696, 0.5891], ["O", "1a", 0.8191, 0.6413, 0.3738], ["O", "1a", 0.881, 0.1975, 0.301], ["O", "1a", 0.904, 0.3483, 0.7245], ["O", "1a", 0.9477, 0.8447, 0.9014], ["O", "1a", 0.9784, 0.4671, 0.1576]], "relaxed_in": "r²SCAN+U (U = 2.4 eV on Ni and 1.7 eV on Mn)", "starting_structure": "a calculated one from the Materials Project"}, "values": {"sites": {"Ni1": {"Vzz_1e21_V_per_m2": 2.49, "asymmetry": 0.6, "isotope": "61Ni", "quadrupole_coupling_size_MHz": 9.73, "highest_NQR_line_MHz": 5.15}, "Ni2": {"Vzz_1e21_V_per_m2": -1.93, "asymmetry": 0.85, "isotope": "61Ni", "quadrupole_coupling_size_MHz": 7.55, "highest_NQR_line_MHz": 4.21}, "Mn1": {"Vzz_1e21_V_per_m2": -6.22, "asymmetry": 0.43, "isotope": "55Mn", "quadrupole_coupling_size_MHz": 49.6, "highest_NQR_line_MHz": 14.4}, "Mn2": {"Vzz_1e21_V_per_m2": -8.14, "asymmetry": 0.5, "isotope": "55Mn", "quadrupole_coupling_size_MHz": 65.0, "highest_NQR_line_MHz": 18.7}, "Mn3": {"Vzz_1e21_V_per_m2": 8.44, "asymmetry": 0.86, "isotope": "55Mn", "quadrupole_coupling_size_MHz": 67.3, "highest_NQR_line_MHz": 18.2}, "Sb": {"Vzz_1e21_V_per_m2": -2.23, "asymmetry": 0.95, "Vzz_axis": "towards a neighbouring O", "isotope": "121Sb", "quadrupole_coupling_size_MHz": 29.3, "highest_NQR_line_MHz": 7.81}, "P1": {"Vzz_1e21_V_per_m2": 3.65, "asymmetry": 0.88}, "P2": {"Vzz_1e21_V_per_m2": 3.55, "asymmetry": 0.23}, "P3": {"Vzz_1e21_V_per_m2": 5.03, "asymmetry": 0.86}, "P4": {"Vzz_1e21_V_per_m2": -3.87, "asymmetry": 0.62}, "P5": {"Vzz_1e21_V_per_m2": 3.15, "asymmetry": 0.3}, "P6": {"Vzz_1e21_V_per_m2": 3.82, "asymmetry": 0.83}, "O1": {"Vzz_1e21_V_per_m2": 15.0, "asymmetry": 0.14, "isotope": "17O", "quadrupole_coupling_size_MHz": 9.28, "highest_NQR_line_MHz": 2.77}, "O2": {"Vzz_1e21_V_per_m2": -11.9, "asymmetry": 0.84, "isotope": "17O", "quadrupole_coupling_size_MHz": 7.39, "highest_NQR_line_MHz": 2.01}, "O3": {"Vzz_1e21_V_per_m2": 10.6, "asymmetry": 0.57, "isotope": "17O", "quadrupole_coupling_size_MHz": 6.54, "highest_NQR_line_MHz": 1.86}, "O4": {"Vzz_1e21_V_per_m2": 11.2, "asymmetry": 0.2, "isotope": "17O", "quadrupole_coupling_size_MHz": 6.9, "highest_NQR_line_MHz": 2.06}, "O5": {"Vzz_1e21_V_per_m2": 14.8, "asymmetry": 0.2, "isotope": "17O", "quadrupole_coupling_size_MHz": 9.15, "highest_NQR_line_MHz": 2.72}, "O6": {"Vzz_1e21_V_per_m2": 10.2, "asymmetry": 0.48, "isotope": "17O", "quadrupole_coupling_size_MHz": 6.3, "highest_NQR_line_MHz": 1.81}, "O7": {"Vzz_1e21_V_per_m2": -12.0, "asymmetry": 0.76, "isotope": "17O", "quadrupole_coupling_size_MHz": 7.45, "highest_NQR_line_MHz": 2.05}, "O8": {"Vzz_1e21_V_per_m2": 11.5, "asymmetry": 0.19, "isotope": "17O", "quadrupole_coupling_size_MHz": 7.13, "highest_NQR_line_MHz": 2.12}, "O9": {"Vzz_1e21_V_per_m2": 14.7, "asymmetry": 0.23, "isotope": "17O", "quadrupole_coupling_size_MHz": 9.12, "highest_NQR_line_MHz": 2.71}, "O10": {"Vzz_1e21_V_per_m2": -10.3, "asymmetry": 0.9, "isotope": "17O", "quadrupole_coupling_size_MHz": 6.36, "highest_NQR_line_MHz": 1.71}, "O11": {"Vzz_1e21_V_per_m2": -9.67, "asymmetry": 0.99, "isotope": "17O", "quadrupole_coupling_size_MHz": 5.99, "highest_NQR_line_MHz": 1.59}, "O12": {"Vzz_1e21_V_per_m2": 9.41, "asymmetry": 0.16, "isotope": "17O", "quadrupole_coupling_size_MHz": 5.82, "highest_NQR_line_MHz": 1.74}, "O13": {"Vzz_1e21_V_per_m2": 9.5, "asymmetry": 0.22, "isotope": "17O", "quadrupole_coupling_size_MHz": 5.88, "highest_NQR_line_MHz": 1.75}, "O14": {"Vzz_1e21_V_per_m2": 9.74, "asymmetry": 1.0, "isotope": "17O", "quadrupole_coupling_size_MHz": 6.03, "highest_NQR_line_MHz": 1.6}, "O15": {"Vzz_1e21_V_per_m2": 9.88, "asymmetry": 0.9, "isotope": "17O", "quadrupole_coupling_size_MHz": 6.12, "highest_NQR_line_MHz": 1.64}, "O16": {"Vzz_1e21_V_per_m2": 9.14, "asymmetry": 0.23, "isotope": "17O", "quadrupole_coupling_size_MHz": 5.66, "highest_NQR_line_MHz": 1.68}, "O17": {"Vzz_1e21_V_per_m2": 11.3, "asymmetry": 0.16, "isotope": "17O", "quadrupole_coupling_size_MHz": 7.01, "highest_NQR_line_MHz": 2.09}, "O18": {"Vzz_1e21_V_per_m2": -10.7, "asymmetry": 0.9, "isotope": "17O", "quadrupole_coupling_size_MHz": 6.64, "highest_NQR_line_MHz": 1.78}, "O19": {"Vzz_1e21_V_per_m2": 10.2, "asymmetry": 0.56, "isotope": "17O", "quadrupole_coupling_size_MHz": 6.3, "highest_NQR_line_MHz": 1.79}, "O20": {"Vzz_1e21_V_per_m2": 10.3, "asymmetry": 0.24, "isotope": "17O", "quadrupole_coupling_size_MHz": 6.39, "highest_NQR_line_MHz": 1.9}, "O21": {"Vzz_1e21_V_per_m2": 11.4, "asymmetry": 0.25, "isotope": "17O", "quadrupole_coupling_size_MHz": 7.06, "highest_NQR_line_MHz": 2.09}, "O22": {"Vzz_1e21_V_per_m2": 11.6, "asymmetry": 0.96, "isotope": "17O", "quadrupole_coupling_size_MHz": 7.15, "highest_NQR_line_MHz": 1.9}, "O23": {"Vzz_1e21_V_per_m2": 10.1, "asymmetry": 0.91, "isotope": "17O", "quadrupole_coupling_size_MHz": 6.24, "highest_NQR_line_MHz": 1.67}, "O24": {"Vzz_1e21_V_per_m2": 11.8, "asymmetry": 0.17, "isotope": "17O", "quadrupole_coupling_size_MHz": 7.33, "highest_NQR_line_MHz": 2.19}}}, "ground_state": {"method": "r²SCAN+U", "program": "our DFT code", "energy_above_hull_meV_per_atom": 55, "magnetic_order": "ferrimagnetic", "kind_of_order_is_decided_in_this_method": false}, "notes_on_the_results": {"notes": ["By Löwdin's projections, Sb's p orbital along the axis of Vzz holds 0.56 electrons, and the two across it 0.56 each on average. These counts move charge from anions to cations, so they compare only between sites with like neighbours, and to about 0.03 electron. In our tests an imbalance of under 0.2 electron followed the gradient poorly.", "The gradient at Ni1 and Ni2 is less sure than the known error says. In our repeats of gradients over 0.3 × 10²¹ V/m² that passed our other checks, our DFT code's and VASP's sizes differed by over a quarter at 17 of 48 sites of Ni and 12 of 44 of Ir, against 4% of all others.", "Where the asymmetry is near 1, Vzz's sign and axis say little.", "The remaining notes are on the crystal's structure and ground state.", "The crystal's relaxation began in space group R3 with 36 atoms in the primitive cell, and didn't keep that symmetry.", "The magnetic order is undecided, since the lowest states are too close to rank with confidence.", "The gap depends on the order: in r²SCAN+U and on the same k-points, another state, with opposed spins and no net moment, has a gap that is 0.23 eV wider.", "The electrons with a U may settle in several states, and this is the lowest that a search found in this cell."]}, "run_times": {"this_property": ["Our DFT code, r²SCAN+U single point with electric field gradients (36 atoms, 144 k-points, spin-polarised): 4.4 min on 16 vCPUs (AMD EPYC).", "Our DFT code, r²SCAN+U single point (36 atoms, 144 k-points, spin-polarised): 5.8 min on 16 vCPUs (AMD EPYC).", "Together these used 2.7 vCPU-hours."]}}